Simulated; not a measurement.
{"formula": "CePtSi2", "space_group": "Cmcm", "property": "electron–phonon coupling and superconductivity", "method": {"name": "An attempt at harmonic phonons and their coupling to the electrons by linear response in r²SCAN, without spin–orbit coupling, and then at the isotropic Eliashberg equations, with an assumed μ* of 0.13, the conventional value (arXiv:cond-mat/9604124), which we take at the phonons' root mean square energy", "program": "dft", "known_error": "In our tests on 39 superconductors it gave 0.3 to 5.5 times the measured transition temperature, and typically 1.3 times, on 20 its λ was typically 1.5 times the value inferred from experiment, and a few metals that hardly superconduct, or don't, got transitions of up to 12 K, but no crystal in those tests has f electrons among its bands."}, "notes": ["The remaining notes are on the crystal's structure and ground state.", "r²SCAN leaves the 4f electron of trivalent Ce at the Fermi level, which can make an insulator a metal. A partly filled 4f shell has several states in r²SCAN, and a calculation can end in one that is up to 0.1 eV per atom above the lowest.", "r²SCAN can give a metal moments that are too large, or that the real one lacks, and can choose the wrong order."], "caution": "Some of these results are doubtful; see the notes after them.", "structure": {"cell": {"a": 4.294, "b": 16.749, "c": 4.235}, "sites": [["Ce", "4c", 0, 0.1043, 0.25], ["Pt", "4c", 0, 0.3201, 0.25], ["Si", "4c", 0, 0.4643, 0.25], ["Si", "4c", 0, 0.7509, 0.25]], "relaxed_in": "r²SCAN", "starting_structure": "a measured one from the Crystallography Open Database"}, "values": {"electron_phonon_coupling_lambda": null, "superconducting_temperature_K": null}, "ground_state": {"method": "r²SCAN", "program": "dft", "energy_above_hull_meV_per_atom": 0, "magnetic_order": "antiferromagnetic"}, "notes_on_the_results": {"notes": ["No value is given. The ground state has moments, which a run in PBEsol didn't keep, and this calculation is of the crystal without them.", "The run's numbers follow all the same. They may be far off.", "The DFT code relaxed the crystal again in r²SCAN, where its volume is 1.9% smaller. Linear response gave its harmonic phonons and their coupling to the electrons, on a mesh that stands for a supercell 13 Å wide. The electrons' smearing of 0.4 eV, with which the phonons were calculated, can hide a weak charge-density wave. For the sums over the Fermi surface, the phonons and their coupling were interpolated onto a much denser mesh.", "Coupling: λ = 0.17, with 0.92 states per eV per atom at r²SCAN's Fermi level. The phonons that couple have a logarithmic mean of 17.3 meV and a root mean square of 23.2 meV, so λ⟨ω²⟩ = 93 meV². That product goes inversely as the mass of the atoms that move, so it weighs light atoms most, and compares the strength of scattering only between crystals of like masses. The highest phonon is 49.7 meV.", "Phonons under 15.0 meV give half of λ. By wavevector, the 40% of the zone that couples most strongly gives half. The three lowest of the 24 branches give 20%. By the atoms that move, Ce gives 0.05, Pt gives 0.05 and Si gives 0.08.", "Transition: the isotropic Eliashberg equations give none down to 0.1 K with an assumed repulsion of μ* = 0.13, or even 0.10.", "The coupling makes the electrons 1 + λ = 1.17 times as heavy, and with that their heat capacity over the temperature is γ = 10.16 mJ/(mol K²) per formula unit. The bands alone give a plasma energy of E = 2.2 eV and a Fermi speed of v = 0.19 × 10⁶ m/s, in the mean over directions. With no isotropic transition, no gap, penetration depth or coherence length is given.", "With an eighth of the points on the mesh for the Fermi surface, λ comes out 4% lower. The full mesh's density of states is within 3% of the converged one. The phonons' own mesh wasn't refined. The phonons were calculated directly at none of the wavevectors that would double the primitive cell, so an instability there could be missed.", "r²SCAN treats the f electrons of Ce as ordinary band electrons, which is wrong where they are nearly localised. Their repulsion, which is left out, makes them heavier, and can break pairs or bind them without phonons, so the real heat capacity and transition may be quite different. Spin–orbit coupling is left out, which may matter with Ce and Pt."]}, "run_times": {"this_property": ["r²SCAN single point, 2 runs (8 atoms): 8 s (64 k-points) and 16 s (576 k-points) on 4 vCPUs.", "r²SCAN relaxation (8 atoms, 280 k-points, 6 steps): 15 s on 16 vCPUs (AMD EPYC).", "r²SCAN DFPT electron–phonon coupling with its ground state, Boltzmann resistivity and Eliashberg equations (8 atoms, 405 k-points, 15-point q-mesh, 7,680-point fine k- and q-mesh): 37 min on 60 vCPUs (AMD EPYC).", "Together these used 37 vCPU-hours."]}}